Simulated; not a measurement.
{"formula": "C22H24N2O6", "space_group": "P-1", "property": "effective masses", "method": {"name": "r²SCAN+rVV10 without spin–orbit coupling or phonons, as the bare bands' conductivity masses, averaged over each edge's carriers at 300 K", "program": "The DFT code and BoltzTraP2 26.3.1", "known_error": "We have no test on crystals of molecules or on bands as narrow as its electrons', whose masses depend strongly on the functional, and whose real carriers often hop as small polarons."}, "notes": ["A carrier's mass is the harmonic mean over directions.", "The distance to the next band is the least at one k-point, among the states within 0.1 eV of the edge.", "Values are capped at 50 mₑ. A heavier mass is only rough, and the interpolation's noise can make it far too light.", "Coordinates of k are in the reciprocal axes of the conventional cell."], "caution": "The crystal's structure or ground state is in some doubt; see the notes after the results.", "values": {"electron_mass_mₑ": 5.7, "electron_masses_by_direction_mₑ": {"along b": 2.1, "normal to the bc plane": 18, "normal to the ab plane": "over 50"}, "electron_density_of_states_mass_mₑ": 5.3, "effective_density_of_conduction_states_at_300_K_per_cm3": 3.1e+20, "conduction_bottom_at": "zone-boundary point k = (0.5, −0.5, 0.5)", "distance_to_the_next_conduction_band_eV": 1.55, "hole_mass_mₑ": 2.3, "hole_masses_by_direction_mₑ": {"at 16° from b": 1.3, "at 16° from the normal to the bc plane": 2.0, "normal to the ab plane": "over 50"}, "hole_density_of_states_mass_mₑ": 2.4, "effective_density_of_valence_states_at_300_K_per_cm3": 9.6e+19, "valence_top_at": "Γ", "distance_to_the_next_valence_band_eV": 0.99}, "structure": {"cell": {"a": 4.972, "b": 5.245, "c": 17.229, "alpha": 93.62, "beta": 89.08, "gamma": 102.09}, "sites": [["C", "2i", 0.0255, 0.3153, 0.2693], ["C", "2i", 0.0837, 0.8329, 0.9436], ["C", "2i", 0.0952, 1.0062, 0.0725], ["C", "2i", 0.1051, 0.9156, 0.683], ["C", "2i", 0.1133, 0.8282, 0.597], ["C", "2i", 0.1268, 0.6836, 0.87], ["C", "2i", 0.1695, 0.0479, 0.1548], ["C", "2i", 0.1718, 0.3021, 0.4334], ["C", "2i", 0.1865, 0.8333, 0.0186], ["C", "2i", 0.2971, 0.5325, 0.3854], ["C", "2i", 0.3114, 0.4459, 0.2994], ["H", "2i", 0.0183, 0.9345, 0.3088], ["H", "2i", 0.1056, 0.5404, 0.7277], ["H", "2i", 0.1605, 0.3661, 0.4947], ["H", "2i", 0.2032, 0.9943, 0.563], ["H", "2i", 0.1714, 0.6815, 0.3928], ["H", "2i", 0.249, 0.6886, 0.5892], ["H", "2i", 0.3112, 0.0012, 0.7052], ["H", "2i", 0.3047, 0.1591, 0.4298], ["H", "2i", 0.3976, 0.6096, 0.2645], ["H", "2i", 0.4123, 0.7132, 0.0905], ["H", "2i", 0.4442, 0.3044, 0.2922], ["H", "2i", 0.5027, 0.6261, 0.4065], ["O", "2i", 0.2649, 0.52, 0.8576], ["O", "2i", 0.3258, 0.9395, 0.1883], ["O", "2i", 0.3568, 0.6803, 0.036], ["N", "2i", 0.0307, 0.2325, 0.1868]], "relaxed_in": "r²SCAN+rVV10", "starting_structure": "a measured one from the Crystallography Open Database"}, "ground_state": {"method": "r²SCAN+rVV10", "program": "dft", "energy_above_hull_meV_per_atom": 147, "magnetic_order": "none"}, "notes_on_the_results": {"notes": ["Electrons, whose edge lies at the zone-boundary point k = (0.5, −0.5, 0.5): 2.10 mₑ along b, 18.3 normal to the bc plane and over 100000 normal to the ab plane, with a harmonic mean of 5.65. Their density-of-states mass, with all bands and valleys, is 5.35 mₑ. At the edge's own wavevector, the next band lies 1.60 eV higher. Among the states within 0.1 eV of the edge, that vertical distance falls to about 1.55 eV.", "Holes, whose edge lies at Γ: 1.27 mₑ at 16° from b, 1.97 at 16° from the normal to the bc plane and over 100000 normal to the ab plane, with a harmonic mean of 2.32. Their density-of-states mass, with all bands and valleys, is 2.45 mₑ. At the edge's own wavevector, the next band lies 1.09 eV lower. Among the states within 0.1 eV of the edge, that vertical distance falls to about 0.99 eV.", "The remaining notes are on the crystal's structure and ground state.", "Its volume ends 5% smaller than in the measured structure from which it began. The calculation leaves out thermal and zero-point expansion.", "In our tests on crystals of molecules, so narrow a gap in r²SCAN+rVV10 was typically 25 to 40% narrower than HSE06's, which may itself be too narrow."]}, "run_times": {"this_property": ["r²SCAN+rVV10 single point with band energies, 5 runs (54 atoms, 24 k-points): from 6 s (bands at 1 k-point) to 29 s (bands at 299 k-points) on 16 vCPUs (AMD EPYC), summing to 1.7 min.", "BoltzTraP2, band interpolation and Boltzmann transport (54 atoms, 2 bands, 333 irreducible k-points): 2 s on 4 vCPUs (AMD EPYC).", "Together these used 28 vCPU-minutes."]}}